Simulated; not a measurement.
{"film": "amorphous In–Ga–Zn oxide (In:Ga:Zn = 3:1:1)", "defect": "one added H", "method": "Plane-wave PAW DFT in VASP 6.6.1, with the potentials In_d, Ga_d_GW, Zn, O and H, at 450 eV, in a periodic amorphous cell of about 72 metal atoms, made self-consistent at the one k-point (¼, ¼, ¼). Each run begins with a rough one in PBEsol, which in a charged cell gives a BRMIX warning, as it starts from neutral atoms. Every run is a single point at a structure that r²SCAN relaxed in our DFT code, in a cell that a learned potential had quenched. A defect's structure is a minimum from a search about one site. It needn't be the lowest there, nor its charge the stable one. The cell has one defect for about 100 O, and a uniform background cancels any charge. Its O are matched to the perfect film's by the least movement, which also names any vacant site, and a distance from the defect is from the nearest of that site and its H. r²SCAN and LAK are meta-GGAs, and HSE06 is a screened hybrid. A quadrupole coupling, as NMR sees it, is C_Q = eQV_zz/h, where V_zz is the largest principal value in size of the electric field gradient at the nucleus, with the atoms at rest and no spin. η is that tensor's asymmetry, from 0 to 1, and near 1 the sign of C_Q means little. Q is 2.85783 for ²H, −25.58 for ¹⁷O, 772 for ¹¹⁵In, 107 for ⁷¹Ga and 122 for ⁶⁷Zn, in mb (Pyykkö, Mol. Phys. 116, 1328, 2018), the last good to 8%. The cores are frozen, so their polarisation is left out. The atoms described are any H, any hydroxyl's O, the nearest metal to any H on metal and, where electrons are trapped, the nearby metal or pair of metals whose spheres gain most s electrons in r²SCAN. Beside an H, those must also match the metals that hold the electrons in our DFT code. If that leaves no O or no metal, the most changed one is added, which is that within 4 Å whose 1s level the defect moves most, up or down. In, Ga and Zn count as bonded to O within 2.65, 2.35 and 2.5 Å, and to H within 2.45, 2.2 and 2.25, and H to O within 1.3.", "film's_making": "The film is modelled by 8 cubic, periodic and stoichiometric cells of 168 atoms, with no surface and no hydrogen of their own. A learned potential cooled each from a melt, at 10 K/ps from 1,900 to 700 K, at no pressure. r²SCAN relaxed the cells to zero pressure, though a cube keeps a shear stress of about 1 GPa, and aged them: it put a vacancy (neutral, and +2) or a proton at each O, or a hydride beside each metal atom, relaxed, undid that and relaxed again, and kept any form that was over 0.04 eV lower with no O–O or metal–metal bond. A wider search can still find lower ones. A sputtered or ALD film isn't made so, and its structure may differ.", "known_errors": "Against PySCF's r²SCAN with all electrons in 11 small molecules, the gradients at In, Ga and Zn were on average 10 to 12% too small with the usual potentials, and 2 to 4% with semicore ones, which free the next s and p shells. With either they were about 4% too small at O, and 3% too large at H. In four cells of amorphous InGaZnO₄, semicore potentials raised In's by 10%, Ga's by 9% and Zn's by 4%. No value here is corrected for that. In five defects' cells with the usual potentials, a cutoff of 600 eV or four k-points moved an element's in r²SCAN by under 1% on average. No larger cell was tried, and no second code has repeated a film.", "lab_check": "Against seven measured couplings of Zn, Ga and O in crystalline oxides and hydroxides, r²SCAN's median miss was 20%, which misses our bar of 15%, LAK's 20% and HSE06's 18%. r²SCAN's were 20 to 26% too small at three Ga, 43% at the one Zn, and up to 17% too large at three O. With semicore potentials, which we tried afterwards, its median miss was 18%. We found none at In or H, or in a film.", "series": "Quadrupole couplings: added H atoms in amorphous In–Ga–Zn oxide (In:Ga:Zn = 3:1:1)", "cell": {"name": "cell 7, site 124", "atoms_with_no_defect": "In42 Ga14 Zn14 O98", "side_Å": 12.91, "film's_density_g/cm³": 6.27}, "charge": "−1", "hydrogen_is": "a hydroxyl", "atoms_within_4_Å_of_the_defect_or_described_below,_by_their_numbers_in_this_cell,_xyz_in_Å": "H 168: 0.00 0.00 0.00; O 72: -0.37 0.88 0.21; O 88: -0.46 -1.82 -0.70; O 121: 2.33 0.40 0.06; Ga 55: -1.54 -1.85 0.82; O 102: -0.61 -1.15 2.21; In 28: 1.22 2.24 0.31; In 12: -1.39 -0.65 -2.18; O 166: -2.62 -0.26 0.76; Zn 59: -2.39 1.20 -0.69; In 14: -1.30 0.95 2.29; Ga 52: 2.91 -1.12 0.86; Zn 56: 2.64 0.48 -1.86; O 124: 1.56 2.28 -1.77; O 155: -0.54 2.93 1.63; In 16: 0.78 -3.53 -0.79; Ga 54: 0.72 -2.30 2.83; O 129: 2.52 -2.77 0.10; O 122: 2.37 -1.42 2.57; Zn 66: 0.09 2.28 -3.02; O 92: -0.84 0.79 -3.76; O 104: -0.14 -3.72 1.46", "about_this_form": ["In r²SCAN this form's highest filled level lies over the conduction edge or within 0.3 eV of it, so in a larger cell the band may take its electrons.", "Its H is bonded as at charge +1, and metals nearby trap the two further electrons. Except in Ga-rich films with no In, such forms nearly always lie over their site's form at +1 in HSE06, even with the Fermi level at the conduction edge."], "nuclei": [{"nucleus": "²H of atom 168", "is": "a hydroxyl's H", "neighbours_(and_how_many_O_each_metal_has)": "nearest O at 0.975 and 2.01 Å; its O has In at 2.10 Å (5 O), Zn at 2.24 Å (4 O), In at 2.28 Å (6 O)", "C_Q_MHz": {"r²SCAN": 0.261, "LAK": 0.261, "HSE06": 0.263}, "η": {"r²SCAN": 0.01, "LAK": 0.02, "HSE06": 0.02}}, {"nucleus": "¹⁷O of atom 72", "is": "a hydroxyl's O", "neighbours_(and_how_many_O_each_metal_has)": "In at 2.10 Å (5 O), Zn at 2.24 Å (4 O), In at 2.28 Å (6 O); H at 0.975 Å", "from_the_defect_Å": 0.97, "in_the_perfect_film": "Zn at 1.88 Å (4 O), Zn at 2.11 Å (4 O), In at 2.13 Å (5 O), In at 2.22 Å (5 O)", "moved_from_there_Å": 1.39, "in_the_perfect_film_in_r²SCAN": {"C_Q_MHz": 2.89, "η": 0.97}, "C_Q_MHz": {"r²SCAN": -5.49, "LAK": -5.86, "HSE06": -5.54}, "η": {"r²SCAN": 0.12, "LAK": 0.08, "HSE06": 0.15}}, {"nucleus": "¹¹⁵In of atom 12", "is": "a metal with a share of the trapped electrons", "neighbours": "O at 2.11, 2.16, 2.16 and 2.20 Å; nearest metal Zn at 2.58 Å", "from_the_defect_Å": 2.67, "in_the_perfect_film": "O at 2.04, 2.12, 2.13, 2.14 and 2.19 Å; nearest metal Zn at 3.02 Å", "moved_from_there_Å": 0.41, "s_electrons_gained_in_r²SCAN": 0.14, "in_the_perfect_film_in_r²SCAN": {"C_Q_MHz": 309, "η": 0.35}, "C_Q_MHz": {"r²SCAN": 159, "LAK": -171, "HSE06": 174}, "η": {"r²SCAN": 0.9, "LAK": 0.98, "HSE06": 0.97}}], "other_atoms_within_4_Å": {"columns": "the atom (and its neighbours), its distance from the defect in Å, C_Q in MHz in the perfect film in r²SCAN, the same here in r²SCAN, LAK and HSE06, and η here in r²SCAN", "rows": ["O 88 (In2Ga) 2.01 5.47 4.31 3.93 4.49 0.21", "O 121 (InGaZn) 2.36 5.17 5.38 5.11 5.56 0.52", "Ga 55 (4 O) 2.55 26.8 -22.8 -22.8 -23.4 0.87", "O 102 (InGa2) 2.57 4.81 4.63 4.32 4.87 0.18", "In 28 (5 O) 2.57 -252 270 265 284 0.85", "O 166 (In2GaZn) 2.74 2.00 -2.31 -2.20 -2.55 0.84", "Zn 59 (4 O) 2.76 32.1 -19.6 -20.3 -20.8 0.09", "In 14 (6 O, was 5 O) 2.80 -230 -208 -206 -225 0.99", "Ga 52 (4 O) 3.24 -16.0 -17.2 -17.1 -17.8 0.66", "Zn 56 (4 O) 3.26 -19.5 -26.7 -27.0 -27.8 0.70", "O 124 (In2Zn2) 3.28 2.47 2.60 2.48 2.68 0.66", "O 155 (In4) 3.40 3.98 -2.40 -2.30 -2.48 0.09", "In 16 (5 O) 3.70 218 219 216 231 0.54", "Ga 54 (5 O) 3.72 -15.0 -22.5 -22.8 -23.4 0.66", "O 129 (In2Ga) 3.75 6.24 6.10 5.73 6.32 0.56", "O 122 (InGa2) 3.77 3.94 3.96 3.65 4.11 0.77", "Zn 66 (4 O) 3.79 22.7 30.8 31.5 31.1 0.38", "O 92 (In3Zn) 3.93 1.44 1.57 1.46 -1.43 0.79", "O 104 (In3Ga) 4.00 3.15 2.56 2.39 2.72 0.77"]}, "run_times": ["r²SCAN ground state, with core levels and field gradients, in VASP, 2 runs (168 to 169 atoms): 625 to 1,147 s each on 16 vCPUs (AMD EPYC, Intel Xeon).", "LAK ground state, with core levels and field gradients, in VASP (169 atoms): 855 s on 16 vCPUs (Intel Xeon).", "HSE06 ground state, with core levels and field gradients, in VASP (169 atoms): 2,962 s on 16 vCPUs (AMD EPYC)."]}